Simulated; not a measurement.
{"formula": "FeOF", "space_group": "P4_12_12", "property": "relaxed structure and formation energy", "method": {"name": "r²SCAN+U (U = 2.5 eV on Fe)", "program": "dft", "known_error": "On oxides and halides with a U in our tests, it missed measured formation enthalpies by 0.03 eV per atom and volumes by 1% on average. Its competing phases and elements may have used any of our builds. Put on one zero, their energies agreed within 0.13 meV per atom in nine of ten, but about one magnetic run in fifty ended in another state."}, "notes": ["A learned potential took the relaxation's first steps, and DFT finished it. No distortion of lower symmetry was looked for, except any that an order of spins or orbitals brings, so the crystal may be unstable against one.", "The hull is built from a list of measured and predicted phases of these elements, in the same method. Most of those were relaxed by a learned potential and then loosely by DFT, which in a few left the potential's cell as it was.", "The energies of the metals with a U, and of O₂, F₂ and Cl₂, each have a shift that is fitted to measured formation enthalpies.", "In our tests on fluorides of Cr and Co, the method favoured the metal's higher valence by about 0.2 eV per metal atom, which bears on the energy above the hull.", "The formation energy is relative to Fe's fitted energy, O₂'s fitted energy and F₂'s fitted energy.", "In our tests on oxides, the gap in r²SCAN with a U missed measured ones by 0.5 eV on average, and was about as often too wide as too narrow.", "r²SCAN+U can choose the wrong magnetic order, or give one to a crystal that really has none."], "values": {"formation_energy_eV_per_atom": -2.093, "energy_above_hull_meV_per_atom": 26, "band_gap_eV": 2.54, "gap_is_direct": false, "least_direct_gap_eV": 2.59, "density_g_per_cm3": 4.51, "volume_Å3_per_atom": 11.14, "magnetic_order": "antiferromagnetic", "kind_of_order_is_decided_in_this_method": true, "net_moment_μB_per_formula_unit": 0.0, "dimensions_of_bonding": 3, "is_polar": false, "nearest_neighbours_Å": {"Fe–O": 1.86, "Fe–F": 2.04}, "neighbours": {"Fe": "3 O (1 at 1.86 and 2 at 1.94 Å) and 3 F (2 at 2.04 and 1 at 2.27 Å) [FeO₃F₃ octahedron, uneven bonds, angles 81 to 99°]", "O": "3 Fe (1 at 1.86 and 2 at 1.94 Å)", "F": "3 Fe (2 at 2.04 and 1 at 2.27 Å)"}, "shortest_distances_of_other_pairs_Å": {"Fe–Fe": 3.03}, "lowest_mixture_of_other_formulas": [{"formula": "Fe2O3", "space_group": "R-3c", "share_of_atoms": 0.556, "formation_energy_eV_per_atom": -1.703, "structure_is_from": "the Materials Project"}, {"formula": "FeF3", "space_group": "R-3c", "share_of_atoms": 0.444, "formation_energy_eV_per_atom": -2.638, "structure_is_from": "the Materials Project"}], "energy_above_that_mixture_meV_per_atom": 26}, "measured": ["Measured on FeOF (rutile, P42/mnm): density 4.56 g/cm³ (X-ray density, X-ray cell).", "Measured on FeOF (rutile, P42/mnm): density 4.55 g/cm³ (single crystal, X-ray density, X-ray cell)."], "structure": {"cell": {"a": 4.74, "c": 5.95}, "sites": [["Fe", "4a", 0.0428, 0.0428, 0], ["O", "4a", 0.3197, 0.3197, 0], ["F", "4a", 0.7047, 0.7047, 0]], "relaxed_in": "r²SCAN+U (U = 2.5 eV on Fe)", "before_relaxation": {"source": "a calculated one from the Materials Project", "space_group": "P4_12_12", "cell": {"a": 4.789, "c": 6.02}, "sites": [["Fe", "4a", 0.0414, 0.0414, 0], ["O", "4a", 0.3202, 0.3202, 0], ["F", "4a", 0.7042, 0.7042, 0]]}}, "notes_on_the_results": {"notes": ["Through its 3 O and 3 F, Fe shares edges with 2 Fe, and corners with 8 Fe (Fe–O/F–Fe 129 to 132°).", "Another structure of this formula, one from the Materials Project in space group P4_2/m, lies 24 meV per atom below the crystal. That structure has a formation energy of −2.116 eV per atom and 10.9 Å³ per atom, and is listed with 12 atoms in its primitive cell. On its own mesh of k-points, that structure's gap is 2.8 eV in r²SCAN+U (a full calculation may find another magnetic order, and a gap that differs by about 1 eV).", "Occupations of the d shells' natural orbitals, out of 1 for each spin, with U = 2.5 eV on Fe: Fe, majority 1.00, 0.99 × 3, 0.98 and minority 0.27, 0.18, 0.16, 0.11, 0.07.", "The band gap is indirect, from a point near k = (0.33, 0.17, 0) to Γ. The least direct gap lies at X. Here k is in the reciprocal axes of the conventional cell."]}, "run_times": {"relaxation_and_ground_state": ["The learned potential PET-OMat, first guess at the structure, which DFT may not use (12 atoms): 12 s on 4 vCPUs (AMD EPYC).", "r²SCAN+U single point, 17 runs: from 7 s (12 atoms, 48 k-points, light settings) to 69 s (12 atoms, 288 k-points, spin-polarised) on 4 vCPUs (Intel Xeon), summing to 5.5 min.", "r²SCAN+U single point (24 atoms, 3×3×3 k-mesh, spin-polarised, light settings): 10 s on 16 vCPUs (Intel Xeon).", "r²SCAN+U relaxation, 2 runs (12 atoms, 64 k-points, spin-polarised): 24 s (6 steps) and 48 s (7 steps) on 4 vCPUs (Intel Xeon).", "r²SCAN+U single point with band energies, 3 runs (12 atoms, 288 k-points, spin-polarised): from 8 s (bands at 20 k-points) to 24 s (bands at 45 k-points) on 16 vCPUs, summing to 44 s.", "Together these used 42 vCPU-minutes."]}}